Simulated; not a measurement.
{"formula": "GdCuZn2", "space_group": "Cmcm", "property": "magnetic ground state among collinear orders", "method": {"name": "r²SCAN", "program": "dft", "known_error": "On compounds whose moments are Gd's in our tests, it told rightly whether a magnet has a net moment or is an antiferromagnet in 74 of 88, and gave a net moment to 14 of the 68 antiferromagnets. Its competing phases and elements may have used any of our builds. Put on one zero, their energies agreed within 0.13 meV per atom in nine of ten, but about one magnetic run in fifty ended in another state."}, "notes": ["The moments are spins alone, and a site's is that within a sphere whose radius is about 0.4 of its atom's shortest bond.", "The polarisation is averaged over about 0.1 eV.", "r²SCAN can choose the wrong magnetic order in a metal."], "caution": "Some of these results are doubtful; see the notes after them.", "structure": {"cell": {"a": 4.235, "b": 9.615, "c": 6.869}, "sites": [["Gd", "4c", 0, 0.0734, 0.25], ["Cu", "4c", 0, 0.7835, 0.25], ["Zn", "8f", 0, 0.3612, 0.0598]], "relaxed_in": "r²SCAN", "starting_structure": "a calculated one from the Alexandria database"}, "values": {"magnetic_order": "ferromagnetic", "kind_of_order_is_decided_in_this_method": true, "net_moment_μB_per_formula_unit": 7.57, "magnetisation_T": 1.26, "site_moments_μB": {"Gd": 7.13}, "spin_polarisation_at_fermi_level_percent": 17, "list_of_orders": [{"order": "parallel spins", "energy_meV_per_magnetic_atom": 0}, {"order": "spins opposed in half of the Gd–Gd pairs at 3.71 Å, none at 4.23 Å and none at 5.25 Å", "energy_meV_per_magnetic_atom": 13.7}, {"order": "spins opposed in none of the Gd–Gd pairs at 3.71 Å, all at 4.23 Å and half at 5.25 Å", "energy_meV_per_magnetic_atom": 15.8}, {"order": "spins opposed in half of the Gd–Gd pairs at 3.71 Å, none at 4.23 Å and half at 5.25 Å", "energy_meV_per_magnetic_atom": 18.0}, {"order": "spins opposed in all of the Gd–Gd pairs at 3.71 Å, all at 4.23 Å and half at 5.25 Å", "energy_meV_per_magnetic_atom": 32}]}, "ground_state": {"method": "r²SCAN", "program": "dft", "energy_above_hull_meV_per_atom": 15}, "notes_on_the_results": {"notes": ["By their coarse meshes of k-points, the list's energies can be several meV off.", "This is the lowest state found from 12 collinear starts. The list's distances and energies, per Gd, are from rougher runs with fewer k-points, on the structure relaxed from parallel spins. With the two compared states relaxed and with the full k-points, the best other state lies 21 meV per Gd higher. The list leaves out further states, from +21 up."]}}